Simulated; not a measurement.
{"formula": "W3Mn", "space_group": "Pm-3n", "property": "orbital make-up of the electronic states", "method": {"name": "r²SCAN, with Löwdin's projections of the states", "program": "our DFT code", "known_error": "In our tests on 61 crystals, our DFT code and VASP agreed within 0.05 eV on a centre and 1 point on a share nine times in ten, but another choice of orbitals often changes a share by 10 to 60% of itself, and typically moves a centre by 0.1 eV, or by 0.3 for an early metal's d and 0.7 for a metal's p."}, "notes": ["Our DFT code projects the states on free atoms' orbitals, made orthogonal by Löwdin's method, and our own script averages over energy, so counts and shares are approximate.", "A shell's centre is the mean energy of the middle 80% of its filled states, over all its element's atoms, and its marks are the means around their 10% and 90% points. Its count includes its share of the bonds, so a formally empty shell has one too.", "Energies are from the Fermi level, and states are counted down to −12 eV, or −17 for W 5d. A shell may have gaps between its marks, so its centre is a mean and needn't be a level. Weight in a distant band can pull a mark far out, and the centre too.", "Densities of states are of both spins, and are converged to about 5%, except beside narrow peaks and in dips. Those at the Fermi level are averaged over about 0.1 eV, so beside a steep edge they take in its tail.", "The rest of the states lies in shells that aren't named, such as most elements' outer s, or in no orbital, as between the atoms. Most metals' empty p shells aren't projected on, so their neighbours' counts and shares take in part of that weight.", "These states are calculated without spin–orbit coupling, which would split W 5d.", "The remaining notes are on the crystal's structure and ground state.", "r²SCAN can give a metal moments that are too large, or that the real one lacks, and can choose the wrong order."], "structure": {"cell": {"a": 4.949}, "sites": [["W", "6c", 0.25, 0, 0.5], ["Mn", "2a", 0, 0, 0]], "relaxed_in": "r²SCAN", "starting_structure": "a calculated one from the Alexandria database"}, "values": {"filled_shells": {"W 5d": {"electrons_per_atom": 5.0, "centre_eV": -2.84, "lower_mark_eV": -5.1, "upper_mark_eV": -0.8}, "Mn 3d": {"electrons_per_atom": 5.7, "centre_eV": -2.45, "lower_mark_eV": -4.4, "upper_mark_eV": -0.7}}, "states_at_the_fermi_level_per_eV_per_atom": 0.69, "mean_states_per_eV_per_atom_in_ranges_from_the_fermi_level": {"−1.5 to 0 eV": 0.9, "−0.3 to 0 eV": 0.8, "0 to 0.3 eV": 0.73, "0 to 1.5 eV": 0.6}, "shares_at_the_fermi_level_percent": {"W 5d": 64, "Mn 3d": 27, "the rest": 8}, "states_at_the_fermi_level_per_eV_per_atom_of_its_element": {"W 5d": 0.59, "Mn 3d": 0.75}}, "ground_state": {"method": "r²SCAN", "program": "our DFT code", "energy_above_hull_meV_per_atom": 139, "magnetic_order": "antiferromagnetic"}, "notes_on_the_results": {"notes": ["Within 1.5 eV of the Fermi level the density of states, per eV and atom and averaged over about 0.1 eV, is highest (1.27) at −1.25 eV. Within 1.5 eV of the Fermi level it is lowest (0.38) at +0.80 eV."]}, "run_times": {"this_property": ["Our DFT code, r²SCAN single point with density of states (16 atoms, 6×6×6 k-mesh, 12×12×12 k-mesh for the density of states, spin-polarised): 50 s on 16 vCPUs (Intel Xeon)."]}}